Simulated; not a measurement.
{"formula": "CdBO2(OH)", "space_group": "P2_1/c", "property": "electric field gradients and quadrupole couplings", "method": {"name": "r²SCAN", "program": "dft", "known_error": "In our tests on 74 crystals, 83 quadrupole couplings of various elements lay typically 10% from the measured ones, and within 25% four times in five, though small ones can be far off."}, "notes": ["The gradients are for atoms at rest. Vzz is the tensor's principal value of largest size. A coupling is the size of eQVzz/h, for the isotope's tabulated quadrupole moment Q (Stone, IAEA, INDC(NDS)-0833, 2021). A site's number counts its element's sites in the structure's order.", "Our tests had no ²H. Where water or a CH₃, NH₃ or NH₄ group turns, a measured coupling is an average, and can be far smaller.", "The remaining notes are on the crystal's structure and ground state.", "The gap in r²SCAN is typically 20 to 30% too narrow, by our tests."], "caution": "Some of these results are doubtful; see the notes after them.", "values": {"sites": {"Cd": {"Vzz_1e21_V_per_m2": -3.35, "asymmetry": 0.77}, "H": {"Vzz_1e21_V_per_m2": 2.35, "asymmetry": 0.14, "isotope": "2H", "quadrupole_coupling_size_MHz": 0.163, "highest_NQR_line_MHz": 0.128}, "B": {"Vzz_1e21_V_per_m2": 2.68, "asymmetry": 0.26, "Vzz_axis": "at 88° to its shortest bond (to O)", "isotope": "11B", "quadrupole_coupling_size_MHz": 2.63, "highest_NQR_line_MHz": 1.33}, "O1": {"Vzz_1e21_V_per_m2": 8.13, "asymmetry": 0.9, "isotope": "17O", "quadrupole_coupling_size_MHz": 5.04, "highest_NQR_line_MHz": 1.35}, "O2": {"Vzz_1e21_V_per_m2": -5.46, "asymmetry": 0.71, "isotope": "17O", "quadrupole_coupling_size_MHz": 3.38, "highest_NQR_line_MHz": 0.939}, "O3": {"Vzz_1e21_V_per_m2": -6.22, "asymmetry": 0.7, "isotope": "17O", "quadrupole_coupling_size_MHz": 3.85, "highest_NQR_line_MHz": 1.07}}}, "structure": {"cell": {"a": 3.414, "b": 9.382, "c": 8.091, "beta": 110.63}, "sites": [["Cd", "4e", 0.0746, 0.0032, 0.2931], ["H", "4e", 0.2181, 0.7393, 0.6565], ["B", "4e", 0.2762, 0.2313, 0.0671], ["O", "4e", 0.0273, 0.6658, 0.5775], ["O", "4e", 0.3086, 0.1231, 0.5673], ["O", "4e", 0.4967, 0.6482, 0.2941]], "relaxed_in": "r²SCAN", "starting_structure": "a guess, made by putting other elements into another crystal's structure, and relaxing or resizing it with learned potentials"}, "ground_state": {"method": "r²SCAN", "program": "dft", "energy_above_hull_meV_per_atom": 0, "magnetic_order": "none"}, "notes_on_the_results": {"notes": ["By Löwdin's projections, B's p orbital along the axis of Vzz holds 0.55 electrons, and the two across it 0.62 each on average. These counts move charge from anions to cations, so they compare only between sites with like neighbours, and to about 0.03 electron. In our tests an imbalance of under 0.2 electron followed the gradient poorly.", "Where the asymmetry is near 1, Vzz's sign and axis say little."]}, "run_times": {"this_property": ["r²SCAN single point with electric field gradients (24 atoms, 162 k-points): 9 s on 16 vCPUs (Intel Xeon).", "r²SCAN single point (24 atoms, 162 k-points): 21 s on 16 vCPUs (Intel Xeon).", "Together these used 8.0 vCPU-minutes."]}}